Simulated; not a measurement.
{"formula": "Bi4O4Se3", "space_group": "Amm2", "property": "electric field gradients and quadrupole couplings", "method": {"name": "r²SCAN", "program": "dft", "known_error": "In our tests on 74 crystals, 83 quadrupole couplings of various elements lay typically 10% from the measured ones, and within 25% four times in five, though small ones can be far off."}, "notes": ["The gradients are for atoms at rest. Vzz is the tensor's principal value of largest size. A coupling is the size of eQVzz/h, for the isotope's tabulated quadrupole moment Q (Stone, IAEA, INDC(NDS)-0833, 2021, and for Bi arXiv:2503.19488). A site's number counts its element's sites in the structure's order. The gradients are calculated with harder PAW data than usual, which can change the gradients at elements other than Bi by about a tenth.", "Spin–orbit coupling is left out, which can move the gradients at and beside Bi. In our tests it moved some heavy elements' by next to nothing, and Bi's in Bi₂Se₃ by over half.", "The remaining notes are on the crystal's structure and ground state.", "The ground state's two gaps alone don't show whether spin–orbit coupling has inverted the bands.", "Without spin–orbit coupling, the gap in r²SCAN of a compound of Pb, Bi or Po can be far wider than the real one, as it is in PbTe and Bi₂Te₃.", "With spin–orbit coupling a gap in r²SCAN is usually too narrow, unless the bands are inverted, so it needn't be nearer the real one than the gap without."], "caution": "Some of these results are doubtful; see the notes after them.", "structure": {"cell": {"a": 8.379, "b": 3.923, "c": 13.283}, "sites": [["Bi", "2a", 0, 0, 0], ["Bi", "2b", 0.5, 0, 0.0165], ["Bi", "4c", 0.2324, 0, 0.6879], ["O", "2a", 0, 0, 0.5824], ["O", "2b", 0.5, 0, 0.612], ["O", "4c", 0.2402, 0, 0.0848], ["Se", "2a", 0, 0, 0.2968], ["Se", "4c", 0.3542, 0, 0.3516]], "relaxed_in": "r²SCAN", "starting_structure": "a calculated one, made by putting other elements into a structure from the Materials Project or the Crystallography Open Database and relaxing it with the learned potential PET-OMat"}, "values": {"sites": {"Bi1": {"Vzz_1e21_V_per_m2": 18.6, "asymmetry": 0.96, "Vzz_axis": "along a", "isotope": "209Bi", "quadrupole_coupling_size_MHz": 190, "highest_NQR_line_MHz": 29.2}, "Bi2": {"Vzz_1e21_V_per_m2": -2.4, "asymmetry": 0.33, "Vzz_axis": "along a", "isotope": "209Bi", "quadrupole_coupling_size_MHz": 24.5, "highest_NQR_line_MHz": 4.04}, "Bi3": {"Vzz_1e21_V_per_m2": 2.55, "asymmetry": 0.75, "Vzz_axis": "towards a neighbouring O", "isotope": "209Bi", "quadrupole_coupling_size_MHz": 26.0, "highest_NQR_line_MHz": 4.14}, "O1": {"Vzz_1e21_V_per_m2": 2.64, "asymmetry": 0.39, "isotope": "17O", "quadrupole_coupling_size_MHz": 1.63, "highest_NQR_line_MHz": 0.477}, "O2": {"Vzz_1e21_V_per_m2": 2.45, "asymmetry": 0.65, "isotope": "17O", "quadrupole_coupling_size_MHz": 1.52, "highest_NQR_line_MHz": 0.426}, "O3": {"Vzz_1e21_V_per_m2": 2.43, "asymmetry": 0.48, "isotope": "17O", "quadrupole_coupling_size_MHz": 1.5, "highest_NQR_line_MHz": 0.432}, "Se1": {"Vzz_1e21_V_per_m2": 6.33, "asymmetry": 0.38}, "Se2": {"Vzz_1e21_V_per_m2": 45.7, "asymmetry": 0.15}}}, "ground_state": {"method": "r²SCAN", "program": "dft", "energy_above_hull_meV_per_atom": 49, "magnetic_order": "none"}, "notes_on_the_results": {"notes": ["By Löwdin's projections, Bi1's p orbital along the axis of Vzz holds 0.52 electrons, and the two across it 0.61 each on average; Bi2's p orbital along the axis of Vzz holds 0.60 electrons, and the two across it 0.58 each on average; Bi3's p orbital along the axis of Vzz holds 0.61 electrons, and the two across it 0.61 each on average. These counts move charge from anions to cations, so they compare only between sites with like neighbours, and to about 0.03 electron. So small an imbalance says little about the gradient.", "Where the asymmetry is near 1, Vzz's sign and axis say little."]}, "run_times": {"this_property": ["r²SCAN single point with electric field gradients (11 atoms, 240 k-points, 800 eV cutoff): 42 s on 4 vCPUs (AMD EPYC).", "r²SCAN single point (11 atoms, 240 k-points): 26 s on 4 vCPUs (AMD EPYC).", "Together these used 4.5 vCPU-minutes."]}}